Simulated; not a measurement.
{"formula": "Ba3As4", "space_group": "Fdd2", "property": "electric field gradients and quadrupole couplings", "method": {"name": "r²SCAN+rVV10", "program": "dft", "known_error": "In our tests on 74 crystals, 83 quadrupole couplings of various elements lay typically 10% from the measured ones, and within 25% four times in five, though small ones can be far off."}, "notes": ["The gradients are for atoms at rest. Vzz is the tensor's principal value of largest size. A coupling is the size of eQVzz/h, for the isotope's tabulated quadrupole moment Q (Stone, IAEA, INDC(NDS)-0833, 2021). A site's number counts its element's sites in the structure's order."], "caution": "The crystal's structure or ground state is in some doubt; see the notes after the results.", "values": {"sites": {"Ba1": {"Vzz_1e21_V_per_m2": 7.85, "asymmetry": 0.04, "isotope": "137Ba", "quadrupole_coupling_size_MHz": 44.8, "highest_NQR_line_MHz": 22.4}, "Ba2": {"Vzz_1e21_V_per_m2": -4.43, "asymmetry": 0.41, "isotope": "137Ba", "quadrupole_coupling_size_MHz": 25.3, "highest_NQR_line_MHz": 13.0}, "As1": {"Vzz_1e21_V_per_m2": -27.2, "asymmetry": 0.59, "Vzz_axis": "at 89° to its shortest bond (to As)", "isotope": "75As", "quadrupole_coupling_size_MHz": 205, "highest_NQR_line_MHz": 108}, "As2": {"Vzz_1e21_V_per_m2": 28.9, "asymmetry": 0.15, "Vzz_axis": "towards a neighbouring As", "isotope": "75As", "quadrupole_coupling_size_MHz": 217, "highest_NQR_line_MHz": 109}}}, "structure": {"cell": {"a": 15.421, "b": 18.823, "c": 6.309}, "sites": [["Ba", "8a", 0, 0, 0], ["Ba", "16b", -0.001, 0.1675, 0.4907], ["As", "16b", 0.083, 0.0002, 0.4967], ["As", "16b", 0.0901, 0.3288, 0.498]], "relaxed_in": "r²SCAN+rVV10", "starting_structure": "a calculated one, made by putting other elements into a structure from the Materials Project or the Crystallography Open Database and relaxing it with the learned potential PET-OMat"}, "ground_state": {"method": "r²SCAN+rVV10", "program": "dft", "energy_above_hull_meV_per_atom": 0, "magnetic_order": "none"}, "notes_on_the_results": {"notes": ["By Löwdin's projections, As1's p orbital along the axis of Vzz holds 1.47 electrons, and the two across it 1.03 each on average; As2's p orbital along the axis of Vzz holds 0.95 electrons, and the two across it 1.42 each on average. These counts move charge from anions to cations, so they compare only between sites with like neighbours, and to about 0.03 electron. In our tests such counts followed large changes of a gradient, but not always those of about 10%.", "The remaining notes are on the crystal's structure and ground state.", "At its size, the gap in r²SCAN+rVV10 is typically 20 to 40% too narrow, by our tests, and can be under half the real one."]}, "run_times": {"this_property": ["r²SCAN+rVV10 single point with electric field gradients (14 atoms, 81 k-points): 56 s on 4 vCPUs (AMD EPYC).", "r²SCAN+rVV10 single point (14 atoms, 81 k-points): 74 s on 4 vCPUs (AMD EPYC).", "Together these used 8.7 vCPU-minutes."]}}